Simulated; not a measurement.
{"formula": "HfBr4", "space_group": "P2/c", "property": "effective masses", "method": {"name": "r²SCAN+rVV10 without spin–orbit coupling or phonons, as the bare bands' conductivity masses, averaged over each edge's carriers at 300 K", "program": "The DFT code and BoltzTraP2 26.3.1"}, "notes": ["A carrier's mass is the harmonic mean over directions.", "The distance to the next band is the least at one k-point, among the states within 0.1 eV of the edge.", "Coordinates of k are in the reciprocal axes of the conventional cell.", "The remaining notes are on the crystal's structure and ground state.", "The gap of a halide in r²SCAN+rVV10 is typically 25 to 35% too narrow, by our tests."], "caution": "Some of these results are doubtful; see the notes after them.", "structure": {"cell": {"a": 6.651, "b": 7.74, "c": 6.51, "beta": 108.68}, "sites": [["Hf", "2e", 0, 0.1603, 0.25], ["Br", "4g", 0.2326, 0.112, 0.995], ["Br", "4g", 0.2557, 0.3656, 0.4831]], "relaxed_in": "r²SCAN+rVV10", "starting_structure": "a calculated one from the Alexandria database"}, "values": {"electron_mass_mₑ": 3.0, "electron_masses_by_direction_mₑ": {"along c": 1.6, "normal to the bc plane": 3.8, "along b": 7.9}, "electron_density_of_states_mass_mₑ": 5.5, "effective_density_of_conduction_states_at_300_K_per_cm3": 3.3e+20, "conduction_bottom_at": "near k = (0.33, 0, −0.5)", "distance_to_the_next_conduction_band_eV": 0.0, "hole_mass_mₑ": 1.9, "hole_masses_by_direction_mₑ": {"at 2° from [101]": 1.2, "along b": 1.4, "at 3° from [10−1]": 21}, "hole_density_of_states_mass_mₑ": 2.8, "effective_density_of_valence_states_at_300_K_per_cm3": 1.2e+20, "valence_top_at": "Γ", "distance_to_the_next_valence_band_eV": 0.0}, "ground_state": {"method": "r²SCAN+rVV10", "program": "dft", "energy_above_hull_meV_per_atom": 0, "magnetic_order": "none"}, "notes_on_the_results": {"on_the_method": {"known_error": "We have no test on bands as narrow as its electrons', whose masses depend strongly on the functional, and whose real carriers often hop as small polarons, while in our tests the holes' masses of nine semiconductors were 13% off HSE06's."}}, "run_times": {"this_property": ["r²SCAN+rVV10 single point with band energies, 5 runs (10 atoms, 36 k-points): from 8 s (bands at 62 k-points) to 16 s (bands at 320 k-points) on 16 vCPUs, summing to 55 s.", "r²SCAN+rVV10 single point with band energies (10 atoms, 36 k-points, bands at 1 k-point): 8 s on 4 vCPUs (AMD EPYC).", "BoltzTraP2, band interpolation and Boltzmann transport (10 atoms, 10 bands, 569 irreducible k-points): 7 s on 4 vCPUs (Intel Xeon).", "Together these used 16 vCPU-minutes."]}}